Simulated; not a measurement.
{"formula": "La2NiIrO6", "space_group": "P2_1/c", "property": "surface energy and work function", "of": {"face": "(0 1 0)", "termination": "2 O, with La at 0.88 Å beneath it as cut"}, "method": {"name": "r²SCAN on a slab", "program": "dft", "known_error": "In our r²SCAN tests on four faces of Fe and Ni, work functions were 0.25 to 1.0 eV too low, and Fe's mean surface energy matched measurement; other magnets' are untested."}, "notes": ["The slab was started in the crystal's magnetic order, and no other was tried at the face.", "The surface stress is rough: in our test on one face of a metal, it went from 0.8 to 1.9 N/m with the mesh and the thickness.", "The moments are sizes, for each element's outermost atoms, however deep those lie. Each is within a sphere whose radius is about 0.4 of its atom's shortest bond, so a change in that bond at the face changes the value by that alone.", "The cut breaks 14.0 La–O (2.49 to 2.65 Å), 4.7 Ir–O (2.06 Å) and 4.7 Ni–O (2.09 Å) bonds per nm², for the two new faces together.", "The slab's atoms weren't shaken in DFT, so any distortion that orders the orbitals at the face may have been missed. In our tests with a U on six faces whose ions have a choice of orbitals, shaking lowered two surface energies, by 12 and 23%.", "The slab is bare and stoichiometric. A learned potential (PET-OMat) chose its cut and starting positions, from which r²SCAN relaxed it. A reconstruction may have been missed, and no other thickness was tried.", "The values leave out spin–orbit coupling.", "The remaining notes are on the crystal's structure and ground state.", "The ground state's two gaps alone don't show whether spin–orbit coupling has inverted the bands.", "Without a U, r²SCAN can turn an insulating oxide or halide with moments into a metal.", "The magnetic orders were compared without spin–orbit coupling, which is strong on Ir, and can change which is lowest.", "r²SCAN can give a metal moments that are too large, or that the real one lacks, and can choose the wrong order."], "caution": "Some of these results are doubtful; see the notes after them.", "structure": {"cell": {"a": 5.501, "b": 5.776, "c": 9.611, "beta": 125.58}, "sites": [["La", "4e", 0.2366, 0.0516, 0.7505], ["Ni", "2a", 0, 0, 0], ["Ir", "2d", 0.5, 0, 0.5], ["O", "4e", 0.1654, 0.2033, 0.458], ["O", "4e", 0.2553, 0.7038, 0.4546], ["O", "4e", 0.337, 0.027, 0.2531]], "relaxed_in": "r²SCAN", "starting_structure": "a calculated one from the Materials Project", "slab": {"atoms": 40, "thickness_A": 11.6, "surface_cell": {"a": 5.5, "b": 7.82, "gamma": 89.3}}}, "values": {"surface_energy_J_per_m2": 1.4, "work_function_eV": null, "tensile_surface_stress_averaged_over_directions_N_per_m": 0.8, "outer_atoms_move_out_from_slab_middle_A": {"O": {"least": -0.27, "greatest": -0.14}}, "moment_within_spheres_of_topmost_atoms_μB": {"Ni": 1.55, "Ir": 0.45}, "their_moment_within_spheres_in_the_crystal_μB": {"Ni": 1.62, "Ir": 0.5}}, "ground_state": {"method": "r²SCAN", "program": "dft", "energy_above_hull_meV_per_atom": 0, "magnetic_order": "ferromagnetic"}, "notes_on_the_results": {"notes": ["The crystal has next to no gap, but the slab has one of 0.32 eV, and its Fermi level is taken at the middle of that. So its levels are unreliable, and aren't given as values.", "In r²SCAN+U (U = 2.4 eV on Ni) the crystal has a gap of 0.13 eV. Here it's relaxed and cut without the U, which our slabs keep only for closed shells, or for magnets with a clear gap. The slab's d or f electrons may still have settled in other orbitals than the crystal's, which isn't checked directly.", "Another cut of this face gives 1.44 J/m²."]}, "run_times": {"this_property": ["The learned potential PET-OMat, first guess at the structure, which DFT may not use (20 atoms): 9 s on 4 vCPUs (AMD EPYC).", "The learned potential PET-OMat, screening and relaxations of candidate slabs, 3 runs (at most 96 atoms): from 3.1 min (1 face) to 7.5 min (14 faces) on 16 vCPUs (AMD EPYC), summing to 15 min.", "r²SCAN relaxation in a fixed cell, 5 runs (spin-polarised, cell with vacuum, 7 steps): from 2.8 min (40 atoms, 35 k-points) to 6.2 min (80 atoms, 20 k-points) on 16 vCPUs (AMD EPYC), summing to 23 min.", "r²SCAN single point, 8 runs (spin-polarised): from 83 s (20 atoms, 840 k-points) to 9.8 min (40 atoms, 70 k-points, cell with vacuum) on 16 vCPUs (AMD EPYC), summing to 38 min.", "r²SCAN single point with band energies, 5 runs (spin-polarised, cell with vacuum): from 3.9 min (40 atoms, 70 k-points, bands at 29 k-points) to 20 min (40 atoms, 100 k-points, bands at 38 k-points) on 16 vCPUs (AMD EPYC), summing to 45 min.", "Together these used 32 vCPU-hours.", "These runs were for 5 cuts of its faces together."]}}